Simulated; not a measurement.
{"formula": "LaCoF5", "space_group": "C2/c", "property": "magnetic ordering temperature, exchange couplings and magnons", "method": {"name": "r²SCAN+U (U = 2.3 eV on Co) fit to collinear orders' energies, with a classical Monte Carlo", "program": "The DFT code and UppASD 6.0.2", "known_error": "On oxides and fluorides with a U it was mostly too low, and came within a quarter of the measured ordering temperature for 7 of 9 in our first test but only 1 of 11 in a second, where it gave 0.1 to 2 times the measured one, and it was far too high for a ferromagnetic iodide."}, "notes": ["These values belong to the calculated collinear order, which may well not be the real one, and another order would have others.", "The couplings are from the energies of collinear orders, with the relaxed crystal held. 16 runs were made, in cells of up to 28 atoms. The k-meshes have 24 to 45 points.", "The model leaves out anisotropy, which can hold a collinear order against a small gain.", "The Curie–Weiss temperature is much rougher than an ordering temperature, and can have the wrong sign where couplings compete.", "A coupling's neighbours are the number of such pairs that an atom of its first site has, on average.", "With the same couplings, quantum spins S would have mean-field and Curie–Weiss temperatures (S + 1)/S times as large as these classical ones.", "With a U the couplings and magnons may still be too strong. Classical spins order too low, which can hide that in the temperature.", "The remaining notes are on the crystal's structure and ground state.", "In our tests on five chlorides and bromides, the gap in r²SCAN with a U was up to 1.5 eV too narrow. We have tested no fluoride, whose gap may be several eV too narrow.", "r²SCAN+U can choose the wrong magnetic order, or give one to a crystal that really has none."], "caution": "Some of these results are doubtful; see the notes after them.", "structure": {"cell": {"a": 9.355, "b": 6.788, "c": 7.965, "beta": 114.84}, "sites": [["La", "4e", 0, 0.444, 0.25], ["Co", "4a", 0, 0, 0], ["F", "4e", 0, 0.0894, 0.25], ["F", "8f", 0.01, 0.3043, 0.9695], ["F", "8f", 0.2322, 0.0222, 0.6201]], "relaxed_in": "r²SCAN+U (U = 2.3 eV on Co)", "starting_structure": "a calculated one from the Alexandria database"}, "values": {"neel_temperature_K": null, "mean_field_temperature_K": 37, "curie_weiss_temperature_K": -38, "model_keeps_the_order": false, "magnon_bandwidth_meV": null, "mean_spins_with_what_they_induce_μB": {"Co": 3.0}, "chief_couplings": [{"pair": "Co–Co", "distance_Å": 3.98, "neighbours": 2, "spins": "opposed", "J_meV": -4.81}, {"pair": "Co–Co", "distance_Å": 5.78, "neighbours": 2, "spins": "parallel", "J_meV": 0.0}, {"pair": "Co–Co", "distance_Å": 5.8, "neighbours": 4, "spins": "opposed", "J_meV": 0.0}, {"pair": "Co–Co", "distance_Å": 6.79, "neighbours": 2, "spins": "parallel", "J_meV": -0.03}, {"pair": "Co–Co", "distance_Å": 7.87, "neighbours": 4, "spins": "opposed", "J_meV": -0.03}, {"pair": "Co–Co", "distance_Å": 7.97, "neighbours": 2, "spins": "parallel", "J_meV": 0.0}]}, "ground_state": {"method": "r²SCAN+U", "program": "dft", "energy_above_hull_meV_per_atom": 106, "magnetic_order": "antiferromagnetic"}, "notes_on_the_results": {"notes": ["They are fitted to E = −Σ J e·e over pairs of unit vectors, so a positive J favours parallel spins. There are 7 couplings, out to 8.0 Å, which take in those of longer bonds. Of the couplings, 1 is too small to tell from none, and taken as none. The fit misses the energies by 0.00 meV per spin, where those energies span 9.8 meV per spin.", "All of one atom's couplings add up to: Co +9.66 meV. In such a sum each counts as positive where it favours this order. In the model, parallel spins lie 9.7 meV per spin above this order, with the structure held.", "Cooled in UppASD, the model ends in another collinear order, 0.01 meV per spin below this order. That gain is 0.3% of the cooled state's energy. In that state the Co–Co pairs at 5.78 Å that are parallel in this order have a mean cosine of −1.00, and the Co–Co pairs at 5.80 Å that are opposed in this order have a mean cosine of +1.00.", "In a classical Monte Carlo (UppASD) the cooled state orders at 4.4 K, against 37 K in mean field. Since that state isn't the collinear order that was calculated, only the mean-field figure, which is nearly the same for both, is given as a value. Its couplings of over a twentieth of the strongest join the spins only into chains. The Monte Carlo's figure then rests on what little holds the order together, and on the shape of the sample that was simulated, so it isn't given as a value. Whether and where the real crystal orders would also depend on quantum fluctuations and on the anisotropy, which is left out."]}, "run_times": {"this_property": ["r²SCAN+U single point, 2 runs (14 atoms, 45 k-points, spin-polarised): 18 s each on 4 vCPUs (AMD EPYC).", "r²SCAN+U single point, 14 runs (28 atoms, spin-polarised): from 10 s to 26 s (both of those: 24 k-points) on 16 vCPUs (AMD EPYC), summing to 4.3 min.", "UppASD, classical Heisenberg Monte Carlo temperature scan with the model's ground state (2 spins and 16 couplings per cell, supercells of some thousands of spins): 19 s on 16 vCPUs (Intel Xeon).", "Together these used 76 vCPU-minutes."]}}